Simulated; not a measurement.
{"formula": "Ba2Cu2AlF12", "space_group": "P-1", "property": "band gap and magnetic moments under pressure", "method": {"name": "r²SCAN, from cells of slightly less and more volume with the shape and atoms relaxed, at 0 K", "program": "dft", "known_error": "In our tests of r²SCAN on nine mostly stiff crystals without moments, the gap's dE/d ln V was on average 1.0 eV from the measured one and its dE/dP 7 meV per GPa, though a soft crystal's error per GPa can be many times that, and those tests say nothing of a magnet's slopes."}, "notes": ["The remaining notes are on the crystal's structure and ground state.", "r²SCAN can choose the wrong magnetic order, or give one to a crystal that really has none."], "caution": "Some of these results are doubtful; see the notes after them.", "values": {"gap_slope_with_pressure_meV_per_GPa": -3.4, "gap_slope_with_log_volume_eV": 0.22, "least_direct_gap_slope_with_log_volume_eV": 0.35, "log_moment_slope_with_log_volume": 0.03, "hydrostatic_bulk_modulus_GPa": 64.5}, "structure": {"cell": {"a": 5.196, "b": 6.824, "c": 7.37, "alpha": 64.43, "beta": 70.61, "gamma": 73.6}, "sites": [["Ba", "2i", 0.2027, 0.2957, 0.2628], ["Cu", "2i", 0.4482, 0.7264, 0.3274], ["Al", "1a", 0, 0, 0], ["F", "2i", 0.0454, 0.7296, 0.0056], ["F", "2i", 0.1007, 0.8937, 0.2454], ["F", "2i", 0.2544, 0.4689, 0.5372], ["F", "2i", 0.323, 0.8526, 0.528], ["F", "2i", 0.3597, 1.0179, 0.8553], ["F", "2i", 0.4569, 0.4111, 0.8596]], "relaxed_in": "r²SCAN", "starting_structure": "a guess, made by putting other elements into another crystal's structure, and relaxing or resizing it with learned potentials"}, "ground_state": {"method": "r²SCAN", "program": "dft", "energy_above_hull_meV_per_atom": 0, "band_gap_eV": 0.22, "magnetic_order": "antiferromagnetic", "kind_of_order_is_decided_in_this_method": false}, "notes_on_the_results": {"notes": ["With 1% less and more volume (steps of 0.01 in ln V), and the shape and atoms relaxed, in the same magnetic order, the pressure changes by +0.67 and −0.62 GPa, which is a bulk modulus of 64.5 GPa. Each 1% of volume changes a by 0.31%, b by 0.18% and c by 0.49%, and the angles too.", "The r²SCAN gap changes by −2 meV when squeezed and by +2 meV when stretched, so dE/d ln V is 0.22 eV and dE/dP is −3.4 meV per GPa.", "The least direct gap changes by −3 meV when squeezed and by +4 meV when stretched, so its dE/d ln V is 0.35 eV and its dE/dP is −5.4 meV per GPa.", "The integral of the spin density's size, which is 0.19 μB per atom, changes by −0.03% when squeezed and by +0.03% when stretched, so d ln m/d ln V is 0.03.", "A slope of under 1 eV in the volume is within the method's error, so even its sign is unsure.", "The remaining notes are on the crystal's structure and ground state.", "The magnetic order is undecided, since the lowest states are too close to rank with confidence.", "Without a U, the gap in r²SCAN of a compound with moments on an open d shell can be several times too narrow."]}, "run_times": {"this_property": ["r²SCAN relaxation in a fixed cell, 9 runs (34 atoms, 96 k-points, spin-polarised): from 42 s (1 step) to 98 s (5 steps) on 16 vCPUs (AMD EPYC), summing to 11 min.", "r²SCAN single point with band energies, 3 runs (34 atoms, 96 k-points, spin-polarised): from 1.9 min (bands at 176 k-points) to 2.1 min (bands at 172 k-points) on 16 vCPUs (AMD EPYC), summing to 6.0 min.", "Together these used 4.6 vCPU-hours."]}}